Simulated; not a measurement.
{"formula": "GaF3", "space_group": "R-3c", "property": "surface energy and band edges", "of": {"face": "(1 1 -2 0)", "termination": "half a plane of F, with half a plane of F at 0.59 Å and F at 0.94 Å beneath it as cut"}, "method": {"name": "r²SCAN on a slab, with HSE06 for the band edges that are marked so", "program": "dft", "known_error": "In our tests on ten faces, ionisation energies were on average 0.4 eV off in HSE06 and 0.8 in r²SCAN, and up to 1.1 and 1.7 too low (MgO), and seven faces' affinities 0.3 and 0.4 eV off on average, and up to 0.9 and 1.2; the surface energy is untested."}, "notes": ["The band edges are the crystal's own, and leave out the face's states in the gap.", "The cut isn't flat, but goes round some atoms.", "The cut breaks 10.7 Ga–F (1.89 Å) bonds per nm², for the two new faces together.", "The slab is bare and stoichiometric. A learned potential (PET-OMat) chose its cut and starting positions, from which r²SCAN relaxed it, with its middle held. A reconstruction may have been missed.", "The remaining notes are on the crystal's structure and ground state.", "The gap of a halide in r²SCAN is typically 25 to 35% too narrow, by our tests."], "caution": "Some of these results are doubtful; see the notes after them.", "values": {"surface_energy_J_per_m2": 0.86, "ionisation_energy_eV": 12.33, "electron_affinity_eV": 6.11, "ionisation_energy_hse06_eV": 13.56, "electron_affinity_hse06_eV": 5.81, "gap_at_face_eV": 4.38, "filled_surface_states_above_valence_top_eV": 1.84, "tensile_surface_stress_averaged_over_directions_N_per_m": 0.0, "outer_atoms_move_out_from_slab_middle_A": {"F": -0.23}}, "structure": {"cell": {"a": 4.936, "c": 13.1}, "sites": [["Ga", "6b", 0, 0, 0], ["F", "18e", 0.3805, 0, 0.25]], "relaxed_in": "r²SCAN", "starting_structure": "a measured one from the Crystallography Open Database", "slab": {"atoms": 64, "thickness_A": 19.7, "surface_cell": {"a": 5.21, "b": 7.18, "gamma": 85.7}}}, "ground_state": {"method": "r²SCAN", "program": "dft", "energy_above_hull_meV_per_atom": 0, "magnetic_order": "none"}, "notes_on_the_results": {"notes": ["Relaxing moves F atoms by up to 1.9 Å, so the values are of a face that has rearranged, and may no longer end as it was cut.", "The gap is wider than any in our tests, so the band edges may be off by more than in those.", "Another cut of this face gives 0.86 J/m²."]}, "run_times": {"this_property": ["The learned potential PET-OMat, first guess at the structure, which DFT may not use (8 atoms): 9 s on 4 vCPUs (Intel Xeon).", "The learned potential PET-OMat, screening and relaxations of candidate slabs, 3 runs (at most 128 atoms): from 60 s (1 face) to 10 min (13 faces) on 16 vCPUs, summing to 12 min.", "r²SCAN relaxation in a fixed cell, 8 runs (cell with vacuum): from 10 s (24 atoms, 16 k-points, 5 steps) to 69 s (64 atoms, 12 k-points, 7 steps) on 16 vCPUs (AMD EPYC), summing to 4.1 min.", "r²SCAN single point, 9 runs: from 4 s (8 atoms, 150 k-points) to 20 s (40 atoms, 12 k-points, cell with vacuum) on 4 vCPUs (AMD EPYC), summing to 86 s.", "r²SCAN single point, 6 runs (cell with vacuum): from 8 s (24 atoms, 20 k-points) to 26 s (64 atoms, 12 k-points) on 16 vCPUs (AMD EPYC), summing to 99 s.", "r²SCAN single point with band energies, 4 runs (cell with vacuum): from 26 s (48 atoms, 15 k-points, bands at 22 k-points) to 60 s (64 atoms, 12 k-points, bands at 29 k-points) on 16 vCPUs (AMD EPYC), summing to 2.6 min.", "r²SCAN single point with band energies, 2 runs (8 atoms, bands at 1 k-point): 4 s (4×4×4 k-mesh) and 4 s (108 k-points) on 4 vCPUs (AMD EPYC).", "HSE06 single point with band energies (8 atoms, 4×4×4 k-mesh, bands at 2 k-points): 12 s on 16 vCPUs (AMD EPYC).", "HSE06 single point, 4 runs (cell with vacuum): from 2.2 min (24 atoms, 9 k-points) to 3.6 min (40 atoms, 6 k-points) on 16 vCPUs (AMD EPYC), summing to 12 min.", "Together these used 8.9 vCPU-hours.", "These runs were for 4 cuts of its faces together."]}}